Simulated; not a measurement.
{"formula": "KCeCu2Cl8", "space_group": "P-1", "property": "orbital make-up of the electronic states", "method": {"name": "r²SCAN+U (U = 1 eV on Ce), with Löwdin's projections of the states", "program": "dft", "known_error": "We haven't tested it with a U on an f shell, and without a U another choice of orbitals often changes a share by 10 to 60% of itself, and typically moves a centre by 0.1 eV, or by 0.3 for an early metal's d and 0.7 for a metal's p."}, "notes": ["The DFT code projects the states on free atoms' orbitals, made orthogonal by Löwdin's method, and our own script averages over energy, so counts and shares are approximate.", "A shell's centre is the mean energy of the middle 80% of its filled states, over all its element's atoms, and its marks are the means around their 10% and 90% points. Its count includes its share of the bonds, so a formally empty shell has one too.", "Energies are from the valence-band top, and states are counted down to −12 eV, or −17 for K 3p, Ce 5d and Cl 3p. A shell may have gaps between its marks, so its centre is a mean and needn't be a level. Weight in a distant band can pull a mark far out, and the centre too.", "The U lowers the filled states of the shell that it acts on and raises the empty ones, so these figures depend on its size.", "The shares of the highest filled and the lowest empty state are means over any states that are degenerate with them. Those within 0.3 eV can differ, since a flatter band nearby can outweigh that state.", "The rest of the states lies in shells that aren't named, such as most elements' outer s, or in no orbital, as between the atoms. Most metals' empty p shells aren't projected on, so their neighbours' counts and shares take in part of that weight.", "The d shell of Ce is wide enough to take in part of the neighbours' states, so its weight in the filled states can be too high.", "These states are calculated without spin–orbit coupling, which would split Ce 4f.", "The remaining notes are on the crystal's structure and ground state.", "r²SCAN binds monovalent Cu in halides too weakly against divalent Cu and the metal, by 0.3 to 0.5 eV for each Cu atom in our tests against measurement. So it makes the real CuCl, CuBr and CuI unstable, and halides with less Cu too stable.", "r²SCAN+U can choose the wrong magnetic order, or give one to a crystal that really has none."], "caution": "The crystal's structure or ground state is in some doubt; see the notes after the results.", "structure": {"cell": {"a": 6.251, "b": 6.757, "c": 8.854, "alpha": 70.37, "beta": 80.41, "gamma": 81.95}, "sites": [["K", "1a", 0, 0, 0], ["Ce", "1g", 0, 0.5, 0.5], ["Cu", "2i", 0.4673, 0.5282, 0.8289], ["Cl", "2i", 0.1102, 0.488, 0.7859], ["Cl", "2i", 0.1378, 0.8647, 0.3466], ["Cl", "2i", 0.387, 0.3064, 0.4255], ["Cl", "2i", 0.4809, 0.7631, 0.9617]], "relaxed_in": "r²SCAN+U (U = 1 eV on Ce)", "starting_structure": "a calculated one from the Alexandria database"}, "values": {"filled_shells": {"K 3p": {"electrons_per_atom": 6.0, "centre_eV": -12.77, "lower_mark_eV": -12.8, "upper_mark_eV": -12.7}, "Ce 5d": {"electrons_per_atom": 2.0, "centre_eV": null, "lower_mark_eV": null, "upper_mark_eV": -2.0}, "Ce 4f": {"electrons_per_atom": 0.9, "centre_eV": -1.87, "lower_mark_eV": -3.0, "upper_mark_eV": -0.5}, "Cu 3d": {"electrons_per_atom": 9.5, "centre_eV": -1.63, "lower_mark_eV": -3.8, "upper_mark_eV": -0.6}, "Cl 3p": {"electrons_per_atom": 5.4, "centre_eV": -2.84, "lower_mark_eV": -4.3, "upper_mark_eV": -1.3}}, "shares_within_0.3_eV_of_the_valence_band_top_percent": {"Cu 3d": 65, "Cl 3p": 27, "Ce 4f": 5, "Ce 5d": 1, "the rest": 3}, "shares_within_0.3_eV_of_the_conduction_band_bottom_percent": {"Ce 4f": 75, "Cu 3d": 16, "Cl 3p": 8, "the rest": 1}, "shares_of_the_highest_filled_state_percent": {"Cu 3d": 66, "Cl 3p": 31, "the rest": 2}, "shares_of_the_lowest_empty_state_percent": {"Cu 3d": 48, "Ce 4f": 26, "Cl 3p": 22, "the rest": 3}}, "ground_state": {"method": "r²SCAN+U", "program": "dft", "energy_above_hull_meV_per_atom": 94, "magnetic_order": "antiferromagnetic"}, "notes_on_the_results": {"notes": ["Part of Ce 5d lies far down, among the s bands, which pull its lower mark down to −15.0 eV, and can pull its centre too, which comes out at −4.95 eV, so neither is given as a value.", "The highest energy at which K 3p holds most of the states is −12.67 eV, and the next band begins 7.50 eV above that.", "The remaining notes are on the crystal's structure and ground state.", "The crystal has moments on Cu, which has no U, and in our tests on such compounds the gap in r²SCAN+U was typically a third of HSE06's."]}, "run_times": {"this_property": ["r²SCAN+U single point with density of states (24 atoms, 60 k-points, 315-point k-mesh for the density of states, spin-polarised): 12 min on 16 vCPUs (Intel Xeon)."]}}